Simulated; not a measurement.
{"formula": "Na4Ce3BiS8", "space_group": "R-3m", "property": "magnetic ground state among collinear orders", "method": {"name": "r²SCAN", "program": "dft", "known_error": "On compounds of Ce, Yb and the actinides in our tests, it told rightly whether a magnet has a net moment or is an antiferromagnet in 29 of 41, and gave moments to 30 of 43 that have no magnetic order. Its competing phases and elements may have used any of our builds. Put on one zero, their energies agreed within 0.13 meV per atom in nine of ten, but about one magnetic run in fifty ended in another state."}, "notes": ["The moments are spins alone, and a site's is that within a sphere whose radius is about 0.4 of its atom's shortest bond.", "The values with spin–orbit coupling rest on a further run, with no atom moved and the spins started along c. All the others leave it out. A small change in Ce's spin doesn't show that the coupling matters little.", "r²SCAN leaves the 4f electron of trivalent Ce at the Fermi level, which can make an insulator a metal. A partly filled 4f shell has several states in r²SCAN, and a calculation can end in one that is up to 0.1 eV per atom above the lowest.", "The ground state's two gaps alone don't show whether spin–orbit coupling has inverted the bands.", "With spin–orbit coupling a gap in r²SCAN is usually too narrow, unless the bands are inverted, so it needn't be nearer the real one than the gap without.", "The moment on Ce is the spin alone, without the orbital moment, which opposes the spin and is usually larger."], "caution": "Some of these results are doubtful; see the notes after them.", "values": {"magnetic_order": "ferrimagnetic", "kind_of_order_is_decided_in_this_method": false, "net_moment_μB_per_formula_unit": 1.0, "magnetisation_T": 0.03, "site_moments_μB": {"Ce": [0.99, -0.99]}, "with_spin_orbit": {"sizes_of_spin_moments_μB": {"Ce": 0.98}, "net_spin_moment_μB_per_formula_unit": 0.99}, "without_it_on_the_same_k_points": {"sizes_of_spin_moments_μB": {"Ce": 0.99}, "net_spin_moment_μB_per_formula_unit": 1.0}, "list_of_orders": [{"order": "spins opposed in 2/3 of the Ce–Ce pairs at 4.14 Å, 1/3 at 7.06 Å and 1/3 at 7.17 Å", "energy_meV_per_magnetic_atom": -78}, {"order": "spins opposed in 2/3 of the Ce–Ce pairs at 4.14 Å, 1/3 at 7.06 Å and 2/3 at 7.17 Å", "energy_meV_per_magnetic_atom": -78}, {"order": "spins opposed in 2/3 of the Ce–Ce pairs at 4.14 Å, 2/3 at 7.06 Å and 1/3 at 7.17 Å", "energy_meV_per_magnetic_atom": -78}, {"order": "the ground state's order (spins opposed in 2/3 of the Ce–Ce pairs at 4.14 Å, 2/3 at 7.06 Å and 2/3 at 7.17 Å)", "energy_meV_per_magnetic_atom": -78}, {"order": "parallel spins", "energy_meV_per_magnetic_atom": 0}]}, "structure": {"cell": {"a": 8.284, "c": 19.917}, "sites": [["Na", "3a", 0, 0, 0], ["Na", "9e", 0.5, 0, 0], ["Ce", "9d", 0.5, 0, 0.5], ["Bi", "3b", 0, 0, 0.5], ["S", "6c", 0, 0, 0.2448], ["S", "18h", 0.1681, 0.8319, 0.0877]], "relaxed_in": "r²SCAN", "starting_structure": "a calculated one from the Alexandria database"}, "ground_state": {"method": "r²SCAN", "program": "dft", "energy_above_hull_meV_per_atom": 0}, "notes_on_the_results": {"notes": ["By their coarse meshes of k-points, the list's energies can be several meV off.", "The magnetic order is undecided, since the lowest states are too close to rank with confidence. One of them has opposed spins and no net moment, and the values are for another. Spins are opposed in 2/3 of the Ce–Ce pairs at 4.14 Å.", "No state is clearly lower than this one, of those found from seven collinear starts. The list's distances and energies, per Ce, are from rougher runs with fewer k-points, on the structure relaxed from parallel spins. With the full k-points, and relaxed only where that promised a gain, this state lies 78 meV per Ce below parallel spins. Relaxing this order promised next to no gain, so its structure is the one to which the parallel start relaxed. The list leaves out further states, from 0.0 up.", "In our runs on such 4f spins, the parallel order and the best opposed one mostly lie within a few meV, so a difference this large probably comes from another filling of the 4f orbitals. So the order is in doubt.", "Beside the open 4f shell of trivalent Ce, the gap in r²SCAN usually opens at the 4f levels, and one of this size was typically a third of HSE06's in our tests."]}}